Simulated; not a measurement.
{"material": "monolayer ZrS₂ on Ti₂CCl₂", "family": "contacts to monolayer semiconductors", "design": {"channel": "ZrS2", "contact": "Ti2CCl2", "face": null}, "system": "monolayer ZrS₂ on Ti₂CCl₂", "channel": "ZrS₂", "contact": "Ti₂CCl₂", "contact_structure": "chlorine-ended MXene", "contact_face": "(0001)", "method": "One unstrained sheet on a slab of the contact, relaxed in r²SCAN+rVV10 by our DFT code, with 0.1 eV of Gaussian smearing, from a structure that the learned potential PET-MAD had chosen and relaxed. The free sheet's HSE06 band edges, with spin–orbit shifts from r²SCAN in VASP, are placed by the electrostatic potential at the sheet's innermost atoms. The values are the cells' weighted mean.", "check_against_measurements": {"summary": "Against published spectra of 18 monolayers on clean conductors (such as those of Bruix et al.), hole barriers were 0.20 eV off (root mean square, and 0.64 at worst), and the change from one channel to another 0.13 eV off, while three monolayer transistors' electron barriers (Xing et al. and Liu et al.) were 0.16 to 0.63 eV under the calculated ones. The change from one contact to another is much less sure: in those spectra it was 0.23 eV off, no better than predicting no change (0.20), and in devices, mostly of thicker flakes that were calculated as one sheet, it was 0.34 eV off against 0.42, a gain that rests on one laboratory's series, with only 5 of 14 large calculated changes measured at half their size or more. One more measured contact gave no result, as its relaxation didn't settle. A later comparison, with one spectrum each of MoSSe, WSSe, PtTe₂, phosphorene, arsenene and PbI₂ (such as that of Sakano et al.), was worse: their hole barriers were 0.38 eV off (0.73 for phosphorene), and a change of channel 0.41 eV, against 0.73 for predicting none. Beyond those, only the dichalcogenides of Mo and W, PtSe₂, InSe and GaSe were compared. The other properties, the metallic compounds and most of the other contacts weren't.", "properties": {"electron barrier": {"bar": "missed, with an error of 0.23 eV in a change of contact in spectra, against 0.20 for predicting no change, though it met the bar in devices and, over all the spectra, for a change of channel", "least_change_taken_as_resolved": "0.45 eV"}, "hole barrier": {"bar": "missed, with an error of 0.23 eV in a change of contact in spectra, against 0.20 for predicting no change, though it met the bar in devices and, over all the spectra, for a change of channel", "least_change_taken_as_resolved": "0.45 eV"}}, "failed": {"a barrier's change between two contacts, against spectra": "an error in a change of 0.23 eV, against a bar of 0.40 and 0.20 for predicting no change, though it beat that against devices"}}, "limits": "This is an ideal, clean and static contact to an undoped sheet, unlike a metal that is evaporated straight onto one. The free sheet's edges are moved rigidly, which leaves out the contact's screening of the gap and the mixing of their states. Barriers read from transistors can be far lower. Only pure Fe, Co and Ni have spin, and no charge density wave is looked for, though a contact's free top layer can relax into one. The sheet can shift one thin slab's work function by up to about 0.3 eV.", "definitions": "The electron barrier is the sheet's conduction edge less the Fermi level, and the hole barrier the Fermi level less its valence edge. The spacing is between the two facing planes of atoms. The work of separation parts the two without letting either relax.", "free_sheet": {"structure": "1T", "lattice_A": [3.678, 3.678], "ionisation_energy_eV": 7.059, "electron_affinity_eV": 5.073}, "values": {"electron_barrier_eV": 0.254, "hole_barrier_eV": 1.732, "work_function_of_slab_underside_eV": 4.645, "vacuum_level_change_on_adding_sheet_eV": 0.668, "rigid_work_of_separation_J_per_m2": 0.243, "spacing_between_outer_planes_A": 3.318}, "cells": [{"contact_thickness": "2 layers", "contact_strains": [-0.0092, -0.0092], "area_A2": 35.15, "weight": 0.495, "values": {"electron_barrier_eV": 0.251, "hole_barrier_eV": 1.735, "work_function_of_slab_underside_eV": 4.573, "vacuum_level_change_on_adding_sheet_eV": 0.736, "rigid_work_of_separation_J_per_m2": 0.249, "spacing_between_outer_planes_A": 3.335}, "largest_force_eV_per_A": 0.008, "structure_from_learned_potential": {"cell_A": [[-0.0, 6.371, 0.0], [-5.517, -3.185, 0.0], [0.0, 0.0, 34.551]], "symbols": ["Zr", "S", "S", "Zr", "S", "S", "Zr", "S", "S", "Cl", "Cl", "Cl", "Cl", "Ti", "Ti", "Ti", "Ti", "C", "C", "C", "C", "Ti", "Ti", "Ti", "Ti", "Cl", "Cl", "Cl", "Cl", "Cl", "Cl", "Cl", "Cl", "Ti", "Ti", "Ti", "Ti", "C", "C", "C", "C", "Ti", "Ti", "Ti", "Ti", "Cl", "Cl", "Cl", "Cl"], "positions_A": [[-5.99, 2.922, 26.122], [-5.988, 5.052, 27.551], [-4.15, 3.985, 24.669], [-2.312, 2.922, 26.121], [-2.314, 5.05, 27.551], [-0.474, 3.992, 24.675], [-4.152, 6.107, 26.117], [-4.15, 8.234, 27.55], [-2.307, 7.168, 24.675], [0.002, 3.176, 21.369], [-2.767, 1.602, 21.368], [-0.008, -0.003, 21.379], [-2.757, -1.59, 21.378], [-0.92, 4.779, 19.713], [-3.682, 3.19, 19.712], [-0.922, 1.593, 19.71], [-3.678, 0.002, 19.71], [-1.839, 3.186, 18.589], [-4.597, 1.594, 18.589], [-1.839, 0.001, 18.588], [-4.598, -1.591, 18.588], [-0.0, 3.189, 17.47], [-2.759, 1.597, 17.47], [-0.0, 0.003, 17.471], [-2.759, -1.589, 17.471], [-0.92, 4.778, 15.802], [-3.678, 3.185, 15.802], [-0.92, 1.593, 15.802], [-3.678, 0.0, 15.802], [0.0, 3.185, 12.584], [-2.759, 1.593, 12.584], [0.0, 0.0, 12.584], [-2.759, -1.593, 12.584], [-0.92, 4.778, 10.91], [-3.678, 3.185, 10.91], [-0.92, 1.593, 10.91], [-3.678, 0.0, 10.91], [-1.839, 3.185, 9.793], [-4.598, 1.593, 9.793], [-1.839, 0.0, 9.793], [-4.598, -1.593, 9.793], [0.0, 3.185, 8.673], [-2.759, 1.593, 8.673], [0.0, 0.0, 8.673], [-2.759, -1.593, 8.673], [-0.92, 4.778, 7.0], [-3.678, 3.185, 7.0], [-0.92, 1.593, 7.0], [-3.678, 0.0, 7.0]]}, "structure_after_dft": {"cell_A": [[-0.0, 6.371, 0.0], [-5.517, -3.185, 0.0], [0.0, 0.0, 34.551]], "symbols": ["Zr", "S", "S", "Zr", "S", "S", "Zr", "S", "S", "Cl", "Cl", "Cl", "Cl", "Ti", "Ti", "Ti", "Ti", "C", "C", "C", "C", "Ti", "Ti", "Ti", "Ti", "Cl", "Cl", "Cl", "Cl", "Cl", "Cl", "Cl", "Cl", "Ti", "Ti", "Ti", "Ti", "C", "C", "C", "C", "Ti", "Ti", "Ti", "Ti", "Cl", "Cl", "Cl", "Cl"], "positions_A": [[-5.986, 2.926, 26.106], [-5.986, 5.053, 27.534], [-4.149, 3.986, 24.645], [-2.309, 2.926, 26.091], [-2.312, 5.047, 27.536], [-0.472, 3.994, 24.65], [-4.147, 6.11, 26.091], [-4.144, 8.233, 27.534], [-2.304, 7.167, 24.65], [0.003, 3.179, 21.308], [-2.763, 1.599, 21.308], [-0.004, -0.002, 21.318], [-2.755, -1.591, 21.32], [-0.92, 4.777, 19.642], [-3.679, 3.187, 19.642], [-0.92, 1.591, 19.64], [-3.677, -0.001, 19.641], [-1.84, 3.185, 18.545], [-4.598, 1.593, 18.545], [-1.839, -0.001, 18.544], [-4.598, -1.593, 18.544], [-0.0, 3.185, 17.452], [-2.759, 1.592, 17.452], [-0.0, -0.0, 17.452], [-2.759, -1.593, 17.452], [-0.92, 4.778, 15.772], [-3.678, 3.185, 15.772], [-0.92, 1.593, 15.772], [-3.678, 0.0, 15.772], [0.0, 3.185, 12.613], [-2.759, 1.593, 12.613], [0.0, 0.0, 12.613], [-2.759, -1.593, 12.613], [-0.92, 4.778, 10.934], [-3.678, 3.185, 10.934], [-0.92, 1.593, 10.934], [-3.678, 0.0, 10.934], [-1.839, 3.185, 9.841], [-4.598, 1.593, 9.841], [-1.839, 0.0, 9.841], [-4.598, -1.593, 9.841], [0.0, 3.185, 8.748], [-2.759, 1.593, 8.748], [0.0, 0.0, 8.748], [-2.759, -1.593, 8.748], [-0.92, 4.778, 7.069], [-3.678, 3.185, 7.069], [-0.92, 1.593, 7.069], [-3.678, 0.0, 7.069]]}}, {"contact_thickness": "2 layers", "contact_strains": [0.009, 0.009], "area_A2": 82.01, "weight": 0.505, "values": {"electron_barrier_eV": 0.257, "hole_barrier_eV": 1.729, "work_function_of_slab_underside_eV": 4.716, "vacuum_level_change_on_adding_sheet_eV": 0.602, "rigid_work_of_separation_J_per_m2": 0.238, "spacing_between_outer_planes_A": 3.302}, "largest_force_eV_per_A": 0.005, "structure_from_learned_potential": {"cell_A": [[-1.839, 9.556, 0.0], [-7.356, -6.371, 0.0], [0.0, 0.0, 34.432]], "symbols": ["Zr", "S", "S", "Zr", "S", "S", "Zr", "S", "S", "Zr", "S", "S", "Zr", "S", "S", "Zr", "S", "S", "Zr", "S", "S", "Cl", "Cl", "Cl", "Cl", "Cl", "Cl", "Cl", "Cl", "Cl", "Ti", "Ti", "Ti", "Ti", "Ti", "Ti", "Ti", "Ti", "Ti", "C", "C", "C", "C", "C", "C", "C", "C", "C", "Ti", "Ti", "Ti", "Ti", "Ti", "Ti", "Ti", "Ti", "Ti", "Cl", "Cl", "Cl", "Cl", "Cl", "Cl", "Cl", "Cl", "Cl", "Cl", "Cl", "Cl", "Cl", "Cl", "Cl", "Cl", "Cl", "Cl", "Ti", "Ti", "Ti", "Ti", "Ti", "Ti", "Ti", "Ti", "Ti", "C", "C", "C", "C", "C", "C", "C", "C", "C", "Ti", "Ti", "Ti", "Ti", "Ti", "Ti", "Ti", "Ti", "Ti", "Cl", "Cl", "Cl", "Cl", "Cl", "Cl", "Cl", "Cl", "Cl"], "positions_A": [[-12.029, -2.104, 25.989], [-12.026, 0.023, 27.426], [-10.188, -1.038, 24.541], [-13.87, 1.082, 26.005], [-13.874, 3.212, 27.427], [-12.035, 2.15, 24.551], [-10.192, 1.08, 25.99], [-10.192, 3.203, 27.43], [-8.349, 2.146, 24.542], [-12.031, 4.265, 25.998], [-12.031, 6.396, 27.426], [-10.188, 5.319, 24.552], [-6.514, 1.079, 25.984], [-6.507, 3.202, 27.425], [-4.667, 2.144, 24.543], [-8.351, 4.262, 26.007], [-8.356, 6.394, 27.432], [-6.513, 5.332, 24.564], [-10.193, 7.447, 25.991], [-10.191, 9.579, 27.419], [-8.355, 8.507, 24.548], [-1.226, 6.372, 21.262], [-3.685, 4.241, 21.26], [-0.612, 3.195, 21.257], [-6.138, 2.124, 21.261], [-3.065, 1.062, 21.262], [-0.008, 0.006, 21.258], [-5.507, -1.061, 21.252], [-4.29, 7.423, 21.256], [-6.751, 5.309, 21.24], [-2.453, 7.787, 19.612], [-4.904, 5.662, 19.608], [-1.841, 4.604, 19.613], [-7.361, 3.538, 19.608], [-4.294, 2.477, 19.613], [-1.228, 1.419, 19.612], [-6.745, 0.356, 19.612], [-3.676, -0.708, 19.611], [-6.133, -2.827, 19.606], [-3.066, 6.018, 18.502], [-5.519, 3.893, 18.501], [-2.454, 2.833, 18.502], [-7.971, 1.77, 18.501], [-4.905, 0.708, 18.502], [-1.839, -0.353, 18.502], [-7.358, -1.413, 18.501], [-4.291, -2.476, 18.5], [-6.745, -4.6, 18.5], [-1.227, 6.374, 17.397], [-3.679, 4.25, 17.396], [-0.615, 3.189, 17.396], [-6.132, 2.126, 17.396], [-3.066, 1.065, 17.397], [-0.002, 0.003, 17.396], [-5.518, -1.058, 17.396], [-4.292, 7.435, 17.396], [-6.745, 5.312, 17.395], [-2.452, 7.786, 15.744], [-4.904, 5.663, 15.744], [-1.839, 4.601, 15.744], [-7.356, 3.539, 15.744], [-4.291, 2.478, 15.744], [-1.226, 1.416, 15.744], [-6.743, 0.354, 15.744], [-3.678, -0.708, 15.744], [-6.13, -2.831, 15.744], [-1.226, 6.371, 12.524], [-3.678, 4.247, 12.524], [-0.613, 3.185, 12.524], [-6.13, 2.124, 12.524], [-3.065, 1.062, 12.524], [0.0, 0.0, 12.524], [-5.517, -1.062, 12.524], [-4.291, 7.432, 12.524], [-6.743, 5.309, 12.524], [-2.452, 7.786, 10.866], [-4.904, 5.663, 10.866], [-1.839, 4.601, 10.866], [-7.356, 3.539, 10.866], [-4.291, 2.478, 10.866], [-1.226, 1.416, 10.866], [-6.743, 0.354, 10.866], [-3.678, -0.708, 10.866], [-6.13, -2.831, 10.866], [-3.065, 6.017, 9.764], [-5.517, 3.893, 9.764], [-2.452, 2.831, 9.764], [-7.969, 1.77, 9.764], [-4.904, 0.708, 9.764], [-1.839, -0.354, 9.764], [-7.356, -1.416, 9.764], [-4.291, -2.478, 9.764], [-6.743, -4.601, 9.764], [-1.226, 6.371, 8.656], [-3.678, 4.247, 8.656], [-0.613, 3.185, 8.656], [-6.13, 2.124, 8.656], [-3.065, 1.062, 8.656], [0.0, 0.0, 8.656], [-5.517, -1.062, 8.656], [-4.291, 7.432, 8.656], [-6.743, 5.309, 8.656], [-2.452, 7.786, 7.0], [-4.904, 5.663, 7.0], [-1.839, 4.601, 7.0], [-7.356, 3.539, 7.0], [-4.291, 2.478, 7.0], [-1.226, 1.416, 7.0], [-6.743, 0.354, 7.0], [-3.678, -0.708, 7.0], [-6.13, -2.831, 7.0]]}, "structure_after_dft": {"cell_A": [[-1.839, 9.556, 0.0], [-7.356, -6.371, 0.0], [0.0, 0.0, 34.432]], "symbols": ["Zr", "S", "S", "Zr", "S", "S", "Zr", "S", "S", "Zr", "S", "S", "Zr", "S", "S", "Zr", "S", "S", "Zr", "S", "S", "Cl", "Cl", "Cl", "Cl", "Cl", "Cl", "Cl", "Cl", "Cl", "Ti", "Ti", "Ti", "Ti", "Ti", "Ti", "Ti", "Ti", "Ti", "C", "C", "C", "C", "C", "C", "C", "C", "C", "Ti", "Ti", "Ti", "Ti", "Ti", "Ti", "Ti", "Ti", "Ti", "Cl", "Cl", "Cl", "Cl", "Cl", "Cl", "Cl", "Cl", "Cl", "Cl", "Cl", "Cl", "Cl", "Cl", "Cl", "Cl", "Cl", "Cl", "Ti", "Ti", "Ti", "Ti", "Ti", "Ti", "Ti", "Ti", "Ti", "C", "C", "C", "C", "C", "C", "C", "C", "C", "Ti", "Ti", "Ti", "Ti", "Ti", "Ti", "Ti", "Ti", "Ti", "Cl", "Cl", "Cl", "Cl", "Cl", "Cl", "Cl", "Cl", "Cl"], "positions_A": [[-12.027, -2.104, 25.937], [-12.022, 0.024, 27.372], [-10.189, -1.04, 24.482], [-13.867, 1.084, 25.942], [-13.87, 3.209, 27.374], [-12.035, 2.15, 24.488], [-10.188, 1.083, 25.921], [-10.188, 3.202, 27.372], [-8.346, 2.145, 24.48], [-12.028, 4.268, 25.936], [-12.027, 6.393, 27.374], [-10.19, 5.322, 24.49], [-6.511, 1.082, 25.925], [-6.51, 3.201, 27.372], [-4.667, 2.148, 24.485], [-8.351, 4.267, 25.937], [-8.354, 6.392, 27.374], [-6.508, 5.332, 24.504], [-10.19, 7.454, 25.929], [-10.191, 9.579, 27.366], [-8.354, 8.512, 24.489], [-1.224, 6.371, 21.196], [-3.683, 4.242, 21.188], [-0.609, 3.194, 21.184], [-6.136, 2.124, 21.19], [-3.063, 1.062, 21.194], [-0.005, 0.006, 21.188], [-5.507, -1.062, 21.181], [-4.289, 7.423, 21.185], [-6.747, 5.309, 21.168], [-2.451, 7.786, 19.528], [-4.904, 5.661, 19.521], [-1.84, 4.602, 19.527], [-7.358, 3.538, 19.522], [-4.292, 2.476, 19.527], [-1.227, 1.418, 19.526], [-6.743, 0.354, 19.527], [-3.676, -0.708, 19.525], [-6.13, -2.83, 19.52], [-3.064, 6.017, 18.443], [-5.518, 3.892, 18.442], [-2.453, 2.832, 18.445], [-7.97, 1.769, 18.444], [-4.904, 0.708, 18.444], [-1.838, -0.354, 18.444], [-7.357, -1.414, 18.442], [-4.29, -2.477, 18.44], [-6.744, -4.601, 18.441], [-1.226, 6.371, 17.365], [-3.678, 4.246, 17.364], [-0.614, 3.186, 17.364], [-6.13, 2.122, 17.364], [-3.065, 1.062, 17.365], [-0.001, 0.0, 17.364], [-5.516, -1.061, 17.363], [-4.29, 7.433, 17.364], [-6.743, 5.308, 17.362], [-2.452, 7.786, 15.698], [-4.904, 5.663, 15.698], [-1.839, 4.601, 15.698], [-7.356, 3.539, 15.698], [-4.291, 2.478, 15.698], [-1.226, 1.416, 15.698], [-6.743, 0.354, 15.698], [-3.678, -0.708, 15.698], [-6.13, -2.831, 15.698], [-1.226, 6.371, 12.597], [-3.678, 4.247, 12.597], [-0.613, 3.185, 12.597], [-6.13, 2.124, 12.597], [-3.065, 1.062, 12.597], [0.0, 0.0, 12.597], [-5.517, -1.062, 12.597], [-4.291, 7.432, 12.597], [-6.743, 5.309, 12.597], [-2.452, 7.786, 10.932], [-4.904, 5.663, 10.932], [-1.839, 4.601, 10.932], [-7.356, 3.539, 10.932], [-4.291, 2.478, 10.932], [-1.226, 1.416, 10.932], [-6.743, 0.354, 10.932], [-3.678, -0.708, 10.932], [-6.13, -2.831, 10.932], [-3.065, 6.017, 9.852], [-5.517, 3.893, 9.852], [-2.452, 2.831, 9.852], [-7.969, 1.77, 9.852], [-4.904, 0.708, 9.852], [-1.839, -0.354, 9.852], [-7.356, -1.416, 9.852], [-4.291, -2.478, 9.852], [-6.743, -4.601, 9.852], [-1.226, 6.371, 8.773], [-3.678, 4.247, 8.773], [-0.613, 3.185, 8.773], [-6.13, 2.124, 8.773], [-3.065, 1.062, 8.773], [0.0, 0.0, 8.773], [-5.517, -1.062, 8.773], [-4.291, 7.432, 8.773], [-6.743, 5.309, 8.773], [-2.452, 7.786, 7.106], [-4.904, 5.663, 7.106], [-1.839, 4.601, 7.106], [-7.356, 3.539, 7.106], [-4.291, 2.478, 7.106], [-1.226, 1.416, 7.106], [-6.743, 0.354, 7.106], [-3.678, -0.708, 7.106], [-6.13, -2.831, 7.106]]}}], "notes_on_the_results": {"notes": ["in the slab's own method the sheet's conduction edge lies at +0.06 eV from the Fermi level, so with 0.1 eV of smearing electrons enter that band and hold the Fermi level there; the electron barrier uses HSE06's edge with its spin–orbit shift, which lies at +0.19 eV from that one"]}, "run_times": ["starting structure from the learned potential PET-MAD, 2 runs (49 to 111 atoms): 28 to 37 s each on 16 vCPUs (Intel Xeon).", "r²SCAN+rVV10 relaxation in our DFT code (49 atoms): 264 s on 16 vCPUs (AMD EPYC).", "r²SCAN+rVV10 single point in our DFT code (49 atoms): 589 s on 16 vCPUs (Intel Xeon).", "r²SCAN+rVV10 single points on the whole and its two parts in our DFT code (49 atoms): 140 s on 16 vCPUs (AMD EPYC).", "r²SCAN+rVV10 relaxation in our DFT code (111 atoms): 323 s on 60 vCPUs (AMD EPYC).", "r²SCAN+rVV10 single point in our DFT code (111 atoms): 562 s on 60 vCPUs (Intel Xeon).", "r²SCAN+rVV10 single points on the whole and its two parts in our DFT code (111 atoms): 155 s on 60 vCPUs (AMD EPYC)."]}